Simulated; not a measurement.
{"formula": "SrSO4", "space_group": "Pnma", "property": "point defect", "of": {"defect": "F on O's site", "site": ["O", "4c", 0.1952, 0.25, 0.542]}, "method": {"name": "DD-RSH-CAM supercell at one k-point, with the atoms held where r²SCAN left them after a search in PBEsol, and corrected for its size", "program": "VASP 6.6.1, with our DFT code for the band gap and the permittivities, and pydefect 0.10.1 for the correction", "known_error": "Seventeen donors' levels were 0.19 eV from measured ones on average, but the six deeper than 0.1 eV were 0.4 off and the worst 1.7."}, "notes": ["VASP then ran DD-RSH-CAM on four of the defect's structures and on the perfect cell, with the atoms held. Those are the states that were stable in r²SCAN or might become so, and the hybrid hasn't tested any other charge. The valence-band top is the perfect cell's highest level, moved by r²SCAN's step from its k-point to the true top, and the gap of 10.7 eV is DD-RSH-CAM's by our DFT code. DD-RSH-CAM's share of exact exchange falls from 100% at short range to 37% at long range, which is the inverse of the crystal's electronic permittivity, and is half way between at 0.3 Å.", "Only the nearest neighbours are listed, so longer bonds may be left out.", "In our tests on nine oxides of Zn, Cd or main-group metals, DD-RSH-CAM's gap was always wider than the measured one, by 0.7 eV on average. So this gap may be too wide, and levels may lie nearer one edge or both than is given.", "The remaining notes are on the crystal's structure and ground state.", "The gap in r²SCAN is typically 20 to 30% too narrow, by our tests."], "caution": "Some of these results are doubtful; see the notes after them.", "structure": {"cell": {"a": 8.361, "b": 5.353, "c": 6.883}, "sites": [["Sr", "4c", 0.1838, 0.25, 0.1572], ["S", "4c", 0.0629, 0.25, 0.6842], ["O", "4c", 0.1952, 0.25, 0.542], ["O", "4c", 0.4057, 0.25, 0.9095], ["O", "8d", 0.0781, 0.0249, 0.8104]], "relaxed_in": "r²SCAN", "starting_structure": "a measured one from the Crystallography Open Database"}, "values": {"host_band_gap_eV": 10.68, "stable_charges": [1, -1], "transition_levels": [{"charges": "+1/-1", "above_valence_band_eV": 5.45, "below_conduction_band_eV": 5.23}]}, "ground_state": {"method": "r²SCAN", "program": "our DFT code", "energy_above_hull_meV_per_atom": 0, "magnetic_order": "none"}, "notes_on_the_results": {"notes": ["Charges from +1 to −1 were calculated, in a supercell of 96 atoms whose images lie 10.8 Å apart. There, at one mean-value k-point, away from Γ, VASP relaxed 13 defect structures with PBEsol, and then, with r²SCAN, the best at each charge that the defect held. A relaxation stops, often at its first step in the second functional, once it is predicted to gain under 4 meV more in the first or 8 meV in the second, and that gain is counted. One that runs out of steps may have up to 50 meV left. The size correction (after Kumagai and Oba) uses a static permittivity of 8 to 38 by axis. Of three sites it is on the one that is lowest at a charge of +1, by 0.06 and 0.08 eV in PBEsol. Its other charges were started only there, and on another site its levels may differ.", "As the Fermi level rises through the gap, the defect's charge goes from +1 to −1. (+1/−1) lies 5.45 eV above the valence-band top and 5.23 eV below the conduction-band bottom. It takes more than one electron at once (negative U), and there the charge 0 lies 0.83 eV higher.", "Counting from the valence-band top, the study from r²SCAN's energies, in HSE06's gap of 8.1 eV, has (+1/0) unsettled at 3.27 eV; (0/−1) at 3.60 eV. That puts (0/−1) 4.50 eV below HSE06's conduction-band bottom. That study's energy at a charge of 0 isn't plain r²SCAN's, whose self-interaction tends to spread a carrier. The trapped hole's energy is taken from its orbital, as calculated in the same structure without that carrier.", "At a charge of +1, it has 1 S at 1.61 Å, where O had 1 S at 1.48 Å. At a charge of −1, it has 3 Sr at 2.51 to 2.62 Å, 7 O at 2.52 to 2.98 Å and 2 S at 2.56 to 2.93 Å, where O had 1 S at 1.48 Å, 2 O at 2.41 Å and 1 Sr at 2.65 Å, and lies 1.0 Å off the site, and one O atom has moved 0.8 Å away from the defect's site.", "At a charge of +1, DD-RSH-CAM leaves a force of 2.1 eV/Å, net of any in the perfect cell, on an atom, so that state might gain up to some tenths of an eV by relaxing. With self-interaction taken out, the study in r²SCAN traps a hole 3.60 eV from the valence-band top, at a charge of 0. Methods can differ by half an eV or more on such a carrier, even on one structure.", "Another form of this crystal is 2 meV per atom lower, so this one may be unstable to a distortion that this supercell can't hold."]}, "run_times": {"this_property": ["Our DFT code, r²SCAN DFPT permittivity and Born charges with their ground state (24 atoms, 36 k-points, further k-points of its own for the field's response): 15 s on 16 vCPUs (AMD EPYC).", "Our DFT code, RPA@r²SCAN dielectric matrix at one q-point with its ground state (24 atoms, 2 k-points, 1,285 empty bands, 150 eV screening cutoff): 31 s on 16 vCPUs (AMD EPYC).", "Our DFT code, DD-RSH-CAM single point (24 atoms, 24 k-points): 75 s on 16 vCPUs (Intel Xeon).", "Our DFT code, DD-RSH-CAM's screened stand-in single point with band energies (24 atoms, 24 k-points, bands at 3 k-points): 69 s on 16 vCPUs (AMD EPYC).", "Our DFT code, r²SCAN single point (24 atoms, 36 k-points): 10 s on 4 vCPUs (AMD EPYC).", "Our DFT code, HSE06 single point with band energies (24 atoms, 24 k-points, bands at 3 k-points): 70 s on 16 vCPUs (AMD EPYC).", "Our DFT code, r²SCAN single point with band energies (24 atoms, 90 k-points, bands at 4 k-points): 19 s on 4 vCPUs (AMD EPYC).", "Our DFT code, r²SCAN DFPT Γ-point phonons, permittivity and Born charges with their ground state (24 atoms, 36 k-points, further k-points of its own for the field's response): 47 s on 16 vCPUs (AMD EPYC).", "pydefect, finite-size charge corrections, 18 runs: 2 to 3 s each on 4 vCPUs (AMD EPYC), summing to 47 s.", "Its runs, timed or not, include those on the perfect crystal, and the semilocal search for the defect's structures."]}}